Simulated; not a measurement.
{"series": "Responses to fields and strains: AlN with 4 X on cation sites and 4 Hf on cation sites, in a cell of 48 formula units, stress-free", "what_changes": "the element X", "about": "These values are gathered from the members' own records, and the series may have further members that aren't given here. A pair of members is compared in the methods that have both. The methods disagree on it if two put it in opposite orders, each by more than any stated margin, and it's otherwise too close to tell if one is within that margin. Signs are counted likewise. A percentage is null where the mean size is within the margin. Agreement between methods doesn't show that they're right.", "quantities": [{"quantity": "the wurtzite phase's static permittivity along c", "methods_and_checks": ["DFT, for one domain at 0 K, from structures that the learned potential PET-MAD proposed. Each functional has its own relaxations. Against measurements, the static permittivity of stress-free cells in r²SCAN+rVV10 had errors of −35 to +15% (9 values) in AlN and its alloys."], "members": [{"member": "Mg", "r²SCAN+rVV10": 10.76, "r²SCAN": 10.79, "PBEsol": 11.57, "LDA": 11.28, "HSE06": 10.79}, {"member": "Ca", "r²SCAN+rVV10": 10.94, "r²SCAN": 10.98, "PBEsol": 11.74, "LDA": 11.46, "HSE06": 10.92}, {"member": "Zn", "r²SCAN+rVV10": 11.33, "r²SCAN": 11.41, "PBEsol": 12.2, "LDA": 11.85, "HSE06": 11.34}, {"member": "Be", "r²SCAN+rVV10": 13.54, "r²SCAN": 14.42, "PBEsol": 13.19, "LDA": 12.8, "HSE06": 14.61}, {"member": "Sr", "r²SCAN+rVV10": 11.47, "r²SCAN": 11.54, "PBEsol": 12.24, "LDA": 11.95, "HSE06": 11.44}], "agreement": {"margin": 0.05, "all methods": {"on_each_member's_sign": {"agree": 5, "disagree": 0}, "on_each_pair's_order": {"agree": 9, "disagree": 0, "too_close_to_tell": 1}}, "r²SCAN against r²SCAN+rVV10": {"on_each_member's_sign": {"agree": 5, "disagree": 0}, "on_each_pair's_order": {"agree": 10, "disagree": 0}, "mean_difference": 0.22, "mean_absolute_difference_as_percent_of_the_mean_size": 1.9, "mean_absolute_difference_in_changes_between_members_as_percent_of_their_mean_size": 28.6}, "PBEsol against r²SCAN+rVV10": {"on_each_member's_sign": {"agree": 5, "disagree": 0}, "on_each_pair's_order": {"agree": 9, "disagree": 0, "too_close_to_tell": 1}, "mean_difference": 0.58, "mean_absolute_difference_as_percent_of_the_mean_size": 6.2, "mean_absolute_difference_in_changes_between_members_as_percent_of_their_mean_size": 40.7}, "LDA against r²SCAN+rVV10": {"on_each_member's_sign": {"agree": 5, "disagree": 0}, "on_each_pair's_order": {"agree": 10, "disagree": 0}, "mean_difference": 0.26, "mean_absolute_difference_as_percent_of_the_mean_size": 4.8, "mean_absolute_difference_in_changes_between_members_as_percent_of_their_mean_size": 42.0}, "HSE06 against r²SCAN+rVV10": {"on_each_member's_sign": {"agree": 5, "disagree": 0}, "on_each_pair's_order": {"agree": 10, "disagree": 0}, "mean_difference": 0.212, "mean_absolute_difference_as_percent_of_the_mean_size": 2.0, "mean_absolute_difference_in_changes_between_members_as_percent_of_their_mean_size": 36.9}}}, {"quantity": "the wurtzite phase's e33, in C/m²", "methods_and_checks": ["DFT, for one domain at 0 K, from structures that the learned potential PET-MAD proposed. Each functional has its own relaxations. Against measurements, the constants e of stress-free cells in r²SCAN+rVV10 had errors of −13 to +24% (14 values) in AlN and its alloys."], "members": [{"member": "Mg", "r²SCAN+rVV10": 1.91, "r²SCAN": 1.85, "PBEsol": 1.99, "LDA": 2.07, "HSE06": 1.92}, {"member": "Ca", "r²SCAN+rVV10": 1.73, "r²SCAN": 1.67, "PBEsol": 1.83, "LDA": 1.91, "HSE06": 1.74}, {"member": "Zn", "r²SCAN+rVV10": 1.76, "r²SCAN": 1.69, "PBEsol": 1.85, "LDA": 1.93, "HSE06": 1.76}, {"member": "Be", "r²SCAN+rVV10": 1.8, "r²SCAN": 1.64, "PBEsol": 2.09, "LDA": 2.17, "HSE06": 1.65}, {"member": "Sr", "r²SCAN+rVV10": 1.48, "r²SCAN": 1.43, "PBEsol": 1.59, "LDA": 1.66, "HSE06": 1.49}], "agreement": {"margin": 0.015, "all methods": {"on_each_member's_sign": {"agree": 5, "disagree": 0}, "on_each_pair's_order": {"agree": 7, "disagree": 3}}, "r²SCAN against r²SCAN+rVV10": {"on_each_member's_sign": {"agree": 5, "disagree": 0}, "on_each_pair's_order": {"agree": 8, "disagree": 2}, "mean_difference": -0.08, "mean_absolute_difference_as_percent_of_the_mean_size": 4.6, "mean_absolute_difference_in_changes_between_members_as_percent_of_their_mean_size": 24.7}, "PBEsol against r²SCAN+rVV10": {"on_each_member's_sign": {"agree": 5, "disagree": 0}, "on_each_pair's_order": {"agree": 9, "disagree": 1}, "mean_difference": 0.134, "mean_absolute_difference_as_percent_of_the_mean_size": 7.7, "mean_absolute_difference_in_changes_between_members_as_percent_of_their_mean_size": 47.3}, "LDA against r²SCAN+rVV10": {"on_each_member's_sign": {"agree": 5, "disagree": 0}, "on_each_pair's_order": {"agree": 9, "disagree": 1}, "mean_difference": 0.212, "mean_absolute_difference_as_percent_of_the_mean_size": 12.2, "mean_absolute_difference_in_changes_between_members_as_percent_of_their_mean_size": 46.2}, "HSE06 against r²SCAN+rVV10": {"on_each_member's_sign": {"agree": 5, "disagree": 0}, "on_each_pair's_order": {"agree": 8, "disagree": 2}, "mean_difference": -0.024, "mean_absolute_difference_as_percent_of_the_mean_size": 2.1, "mean_absolute_difference_in_changes_between_members_as_percent_of_their_mean_size": 35.5}}}, {"quantity": "the wurtzite phase's d33 with its plane clamped, in pm/V", "methods_and_checks": ["DFT, for one domain at 0 K, from structures that the learned potential PET-MAD proposed. Each functional has its own relaxations. Against measurements, the constants d of stress-free cells in r²SCAN+rVV10 had errors of −22 to +28% (9 values) in AlN and its alloys."], "members": [{"member": "Mg", "r²SCAN+rVV10": 6.26, "r²SCAN": 6.06, "PBEsol": 7.16, "LDA": 7.14, "HSE06": 6.4}, {"member": "Ca", "r²SCAN+rVV10": 5.96, "r²SCAN": 5.76, "PBEsol": 6.88, "LDA": 6.91, "HSE06": 6.08}, {"member": "Zn", "r²SCAN+rVV10": 5.43, "r²SCAN": 5.24, "PBEsol": 6.24, "LDA": 6.2, "HSE06": 5.53}, {"member": "Be", "r²SCAN+rVV10": 5.79, "r²SCAN": 5.29, "PBEsol": 7.33, "LDA": 7.31, "HSE06": 5.45}, {"member": "Sr", "r²SCAN+rVV10": 5.01, "r²SCAN": 4.83, "PBEsol": 5.83, "LDA": 5.82, "HSE06": 5.1}], "agreement": {"margin": 0.05, "all methods": {"on_each_member's_sign": {"agree": 5, "disagree": 0}, "on_each_pair's_order": {"agree": 7, "disagree": 3}}, "r²SCAN against r²SCAN+rVV10": {"on_each_member's_sign": {"agree": 5, "disagree": 0}, "on_each_pair's_order": {"agree": 9, "disagree": 0, "too_close_to_tell": 1}, "mean_difference": -0.254, "mean_absolute_difference_as_percent_of_the_mean_size": 4.5, "mean_absolute_difference_in_changes_between_members_as_percent_of_their_mean_size": 21.5}, "PBEsol against r²SCAN+rVV10": {"on_each_member's_sign": {"agree": 5, "disagree": 0}, "on_each_pair's_order": {"agree": 8, "disagree": 2}, "mean_difference": 0.998, "mean_absolute_difference_as_percent_of_the_mean_size": 17.5, "mean_absolute_difference_in_changes_between_members_as_percent_of_their_mean_size": 51.5}, "LDA against r²SCAN+rVV10": {"on_each_member's_sign": {"agree": 5, "disagree": 0}, "on_each_pair's_order": {"agree": 8, "disagree": 2}, "mean_difference": 0.986, "mean_absolute_difference_as_percent_of_the_mean_size": 17.3, "mean_absolute_difference_in_changes_between_members_as_percent_of_their_mean_size": 54.1}, "HSE06 against r²SCAN+rVV10": {"on_each_member's_sign": {"agree": 5, "disagree": 0}, "on_each_pair's_order": {"agree": 9, "disagree": 1}, "mean_difference": 0.022, "mean_absolute_difference_as_percent_of_the_mean_size": 2.8, "mean_absolute_difference_in_changes_between_members_as_percent_of_their_mean_size": 32.7}}}, {"quantity": "the wurtzite phase's thickness coupling kt², in %", "methods_and_checks": ["DFT, for one domain at 0 K, from structures that the learned potential PET-MAD proposed. Each functional has its own relaxations. Against measurements, the coupling of stress-free cells in r²SCAN+rVV10 had errors of −4 to +94% (7 values) in AlN and its alloys."], "members": [{"member": "Mg", "r²SCAN+rVV10": 11.1, "r²SCAN": 10.5, "PBEsol": 12.2, "LDA": 12.9, "HSE06": 11.4}, {"member": "Ca", "r²SCAN+rVV10": 9.6, "r²SCAN": 9.0, "PBEsol": 10.8, "LDA": 11.5, "HSE06": 9.9}, {"member": "Zn", "r²SCAN+rVV10": 8.7, "r²SCAN": 8.1, "PBEsol": 9.7, "LDA": 10.3, "HSE06": 8.8}, {"member": "Be", "r²SCAN+rVV10": 8.0, "r²SCAN": 6.3, "PBEsol": 11.6, "LDA": 12.3, "HSE06": 6.5}, {"member": "Sr", "r²SCAN+rVV10": 6.8, "r²SCAN": 6.3, "PBEsol": 7.9, "LDA": 8.3, "HSE06": 7.0}], "agreement": {"margin": 0.15, "all methods": {"on_each_member's_sign": {"agree": 5, "disagree": 0}, "on_each_pair's_order": {"agree": 7, "disagree": 3}}, "r²SCAN against r²SCAN+rVV10": {"on_each_member's_sign": {"agree": 5, "disagree": 0}, "on_each_pair's_order": {"agree": 9, "disagree": 0, "too_close_to_tell": 1}, "mean_difference": -0.8, "mean_absolute_difference_as_percent_of_the_mean_size": 9.0, "mean_absolute_difference_in_changes_between_members_as_percent_of_their_mean_size": 23.5}, "PBEsol against r²SCAN+rVV10": {"on_each_member's_sign": {"agree": 5, "disagree": 0}, "on_each_pair's_order": {"agree": 8, "disagree": 2}, "mean_difference": 1.6, "mean_absolute_difference_as_percent_of_the_mean_size": 18.1, "mean_absolute_difference_in_changes_between_members_as_percent_of_their_mean_size": 52.0}, "LDA against r²SCAN+rVV10": {"on_each_member's_sign": {"agree": 5, "disagree": 0}, "on_each_pair's_order": {"agree": 8, "disagree": 2}, "mean_difference": 2.22, "mean_absolute_difference_as_percent_of_the_mean_size": 25.1, "mean_absolute_difference_in_changes_between_members_as_percent_of_their_mean_size": 57.8}, "HSE06 against r²SCAN+rVV10": {"on_each_member's_sign": {"agree": 5, "disagree": 0}, "on_each_pair's_order": {"agree": 9, "disagree": 1}, "mean_difference": -0.12, "mean_absolute_difference_as_percent_of_the_mean_size": 5.4, "mean_absolute_difference_in_changes_between_members_as_percent_of_their_mean_size": 37.3}}}, {"quantity": "the wurtzite phase's C33, in GPa", "methods_and_checks": ["DFT, for one domain at 0 K, from structures that the learned potential PET-MAD proposed. Each functional has its own relaxations. Against measurements, the stiffness of stress-free cells in r²SCAN+rVV10 had errors of −16 to +14% (19 values) in AlN and its alloys."], "members": [{"member": "Mg", "r²SCAN+rVV10": 305.0, "r²SCAN": 305.0, "PBEsol": 278.0, "LDA": 290.0, "HSE06": 301.0}, {"member": "Ca", "r²SCAN+rVV10": 290.0, "r²SCAN": 290.0, "PBEsol": 265.0, "LDA": 276.0, "HSE06": 286.0}, {"member": "Zn", "r²SCAN+rVV10": 323.0, "r²SCAN": 323.0, "PBEsol": 297.0, "LDA": 311.0, "HSE06": 318.0}, {"member": "Be", "r²SCAN+rVV10": 310.0, "r²SCAN": 310.0, "PBEsol": 285.0, "LDA": 297.0, "HSE06": 303.0}, {"member": "Sr", "r²SCAN+rVV10": 296.0, "r²SCAN": 296.0, "PBEsol": 272.0, "LDA": 285.0, "HSE06": 293.0}], "agreement": {"margin": 1.5, "all methods": {"on_each_member's_sign": {"agree": 5, "disagree": 0}, "on_each_pair's_order": {"agree": 10, "disagree": 0}}, "r²SCAN against r²SCAN+rVV10": {"on_each_member's_sign": {"agree": 5, "disagree": 0}, "on_each_pair's_order": {"agree": 10, "disagree": 0}, "mean_difference": 0.0, "mean_absolute_difference_as_percent_of_the_mean_size": 0.0, "mean_absolute_difference_in_changes_between_members_as_percent_of_their_mean_size": 0.0}, "PBEsol against r²SCAN+rVV10": {"on_each_member's_sign": {"agree": 5, "disagree": 0}, "on_each_pair's_order": {"agree": 10, "disagree": 0}, "mean_difference": -25.4, "mean_absolute_difference_as_percent_of_the_mean_size": 8.3, "mean_absolute_difference_in_changes_between_members_as_percent_of_their_mean_size": 8.8}, "LDA against r²SCAN+rVV10": {"on_each_member's_sign": {"agree": 5, "disagree": 0}, "on_each_pair's_order": {"agree": 10, "disagree": 0}, "mean_difference": -13.0, "mean_absolute_difference_as_percent_of_the_mean_size": 4.3, "mean_absolute_difference_in_changes_between_members_as_percent_of_their_mean_size": 12.5}, "HSE06 against r²SCAN+rVV10": {"on_each_member's_sign": {"agree": 5, "disagree": 0}, "on_each_pair's_order": {"agree": 10, "disagree": 0}, "mean_difference": -4.6, "mean_absolute_difference_as_percent_of_the_mean_size": 1.5, "mean_absolute_difference_in_changes_between_members_as_percent_of_their_mean_size": 11.2}}}]}